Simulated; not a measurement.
{"property": "charge levels of a point defect", "host": "β-Ga₂O₃", "formula": "Ga2O3", "space_group": "C2/m", "defect": "Si on a site of Ga", "symbol": "Si_Ga", "method": "The defects' values and the gaps are calculated by DFT, and not measured. The main ones are the hybrid HSE06's, with PBE0's and r²SCAN's beside them where those were obtained. The program is the DFT code, a plane-wave PAW code, at 420 eV, with one mean-value k-point in each supercell. In every functional the cell is held at r²SCAN's lattice, and the host's sites and the distances between them are r²SCAN's. At each charge r²SCAN relaxed many starts in the small cell (sites, bonds made or broken, spins and random moves), and the best of those in the main cell. HSE06 then relaxed the best few at the charges that might be stable, with further starts where a carrier might settle on one atom. PBE0, whose gap is wider, relaxed HSE06's lowest states again. Charged cells have Kumagai and Oba's correction (Phys. Rev. B 89, 195205), by our own code, with the static permittivity. Band edges are the perfect crystal's in the same functional, a hybrid's from a coarse mesh plus r²SCAN's change to a fine one, and they aren't shifted to the measured gap. As a check of the size, r²SCAN's lowest structures were relaxed again in the large cell. There is no spin–orbit coupling, dispersion term or vibrational energy. Each run's spin is collinear and fixed. Open shells with no net spin were tried only on dangling bonds in a covalent crystal, or where some moments had turned over by themselves. Holes on separate anions were mostly tried only with parallel spins, so their net spin is undecided.", "known_error": "Against 60 measured levels of pairs, most of them in Si and none a deep one in an oxide, this method's HSE06 missed by 0.09 eV on average and by at most 0.42, so close levels or spins may be in the wrong order, and 14 of the 60 came out metastable or at or beyond a band's edge. Against 18 measured binding energies HSE06 missed by 0.21 eV on average and by at most 0.74, nearly always binding too strongly. Other functionals' values weren't checked against measurements. Levels in wide-gap oxides and nitrides are probably less sure, since they move with the share of exact exchange. The large cell moved about 95% of r²SCAN's levels and bindings by 0.09 eV or less, though it tends to move a layered host's further. Searching 61 defects again, with three times the random moves, found a lower state in HSE06 for 5 of them, by 0.2 to 0.5 eV, and at 7 of 183 stable charges.", "definitions": "Each charge has the lowest sites, shape and spin that were found for it, so a level may join states on unlike sites. Levels are thermodynamic. Stable charges, structures and unlabelled values are HSE06's. A level at or just beyond an edge is of a localised state, and may lie inside the real gap, above all where HSE06's is too narrow. Another functional's values are for the same charges, from its own valence band, and may lie outside its own gap. They're left out where no such state was obtained in it, or its lowest isn't counted. A state isn't counted if a carrier has over 30% of its weight spread on the far half of the atoms, so shallow, hydrogen-like levels are missing, and such a donor or acceptor shows as charged across the gap. Nor is one in which the host breaks down at an extreme charge, by joining its anions with more holes than the parts bring or by further atoms leaving their sites, though most that have a milder charge's shape do count, as do most pairs with v_O at +2. Such states weren't searched in full. A state's energy is its cell's less the perfect cell's, with its electrons exchanged at the valence band's top and no reservoir for its atoms. Its nearest atoms are in Å from its middle. An atom's moment is the spin in its share of the cell, which can be a neighbour's dangling bond's. A small v is a vacancy.", "band_gap_eV": {"HSE06": 4.18, "PBE0": 4.9, "r2SCAN": 3.03}, "stable_charges_in_HSE06": [1], "charge_transition_levels": [], "states": [{"method": "HSE06", "charge": 1, "stable_for_fermi_levels_eV": [0.0, 4.18], "net_spin_μB": 0, "structure": "One Si lies on a 4-fold site of Ga, with 4 O at 1.64 to 1.66 Å.", "energy_eV": {"HSE06": 3141.725}, "of_which_Kumagai_Oba_correction_eV": 0.115, "nearest_atoms": ["Si 0.00 0.00 0.00", "O -0.42 0.00 -1.59", "O 0.89 -1.36 0.27", "O 0.89 1.36 0.27", "O -1.22 0.00 1.11"]}], "search": {"charges_tried": [-1, 0, 1], "r2SCAN_relaxations_in_the_small_cell": 196, "r2SCAN_relaxations_in_the_main_cell": 3, "HSE06_relaxations": 1}, "host_crystal": {"lattice": "relaxed in r²SCAN", "primitive_cell_Å": ["0.0000 3.0389 0.0000", "-1.3883 0.0000 5.6397", "6.1273 -1.5195 0.0024"], "atoms_Å": ["Ga 0.7000 0.0000 1.6630", "Ga 4.0390 1.5195 3.9792", "Ga 3.9246 0.0000 1.0480", "Ga 0.8144 1.5195 4.5941", "O 1.1667 0.0000 3.4363", "O 3.5723 1.5195 2.2059", "O 2.0360 0.0000 0.3591", "O 2.7030 1.5195 5.2830", "O 5.0319 0.0000 4.2674", "O -0.2929 1.5195 1.3748"], "static_permittivity_in_r2SCAN_xx_yy_zz": [10.2, 10.4, 12.2], "supercells": {"small": {"atoms": 80, "nearest_image_Å": 9.5}, "main": {"atoms": 170, "nearest_image_Å": 12.6, "matrix": [[-2, -2, -1], [-4, 1, 0], [1, -1, -2]], "k_point": [0.23, -0.188, -0.083]}, "large": {"atoms": 340, "nearest_image_Å": 16.3}}}, "notes_on_the_results": {"notes_with_values_in_HSE06_unless_they_name_another_method": ["In HSE06 the host traps a hole by itself, 0.24 eV from the band's edge, so a further one that a defect holds no more than 0.05 eV deeper isn't counted."]}, "run_times": ["search of many r²SCAN relaxations, four at a time, in the small cell, 3 runs (80 atoms): 773 to 964 s each on 16 vCPUs (AMD EPYC).", "r²SCAN relaxation, in the main cell, 4 runs: 52 to 147 s each on 8 vCPUs (AMD EPYC).", "HSE06 band edges, in the primitive cell (10 atoms): 16 s on 32 vCPUs (AMD EPYC).", "r²SCAN band edges, in the primitive cell, 2 runs (10 atoms): 4 to 44 s each on 32 vCPUs (AMD EPYC).", "HSE06 relaxation, in the main cell, 2 runs: 6 to 7 s each on one H100.", "r²SCAN relaxation, in the large cell: 58 s on 32 vCPUs (AMD EPYC).", "r²SCAN relaxation, in the large cell: 7 s on one H100.", "PBE0 relaxation, in the main cell, 2 runs: 6 to 7 s each on one H100.", "PBE0 band edges, in the primitive cell (10 atoms): 13 s on 32 vCPUs (AMD EPYC)."]}